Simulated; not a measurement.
{"formula": "Y12Si5S28", "space_group": "P1", "property": "electric field gradients and quadrupole couplings", "method": {"name": "r²SCAN", "program": "dft", "known_error": "In our tests on 74 crystals, 83 quadrupole couplings of various elements lay typically 10% from the measured ones, and within 25% four times in five, though small ones can be far off."}, "notes": ["The gradients are for atoms at rest. Vzz is the tensor's principal value of largest size. A coupling is the size of eQVzz/h, for the isotope's tabulated quadrupole moment Q (Stone, IAEA, INDC(NDS)-0833, 2021). A site's number counts its element's sites in the structure's order.", "The remaining notes are on the crystal's structure and ground state.", "The gap in r²SCAN is typically 20 to 30% too narrow, by our tests."], "caution": "Some of these results are doubtful; see the notes after them.", "structure": {"cell": {"a": 9.775, "b": 11.329, "c": 11.342, "alpha": 61.04, "beta": 64.49, "gamma": 64.45}, "sites": [["Y", "1a", 0, 0, 0], ["Y", "1a", 0.0014, 0.5176, 0.4631], ["Y", "1a", 0.0893, 0.2352, 0.1769], ["Y", "1a", 0.1002, 0.6959, 0.7004], ["Y", "1a", 0.213, 0.5754, 0.0617], ["Y", "1a", 0.2358, 0.0849, 0.5371], ["Y", "1a", 0.5041, 0.9524, 0.95], ["Y", "1a", 0.5174, 0.4734, 0.4186], ["Y", "1a", 0.6457, 0.3409, 0.7893], ["Y", "1a", 0.6485, 0.8095, 0.3023], ["Y", "1a", 0.7284, 0.0433, 0.4975], ["Y", "1a", 0.7391, 0.5311, 0.0153], ["Si", "1a", 0.2044, 0.3474, 0.738], ["Si", "1a", 0.2019, 0.857, 0.2494], ["Si", "1a", 0.5365, 0.2731, 0.1543], ["Si", "1a", 0.5348, 0.7752, 0.6592], ["Si", "1a", 0.8706, 0.9897, 0.7744], ["S", "1a", 0.0057, 0.9857, 0.5528], ["S", "1a", 0.0341, 0.5033, 0.9946], ["S", "1a", 0.1047, 0.8358, 0.8418], ["S", "1a", 0.1243, 0.3298, 0.3345], ["S", "1a", 0.2004, 0.6727, 0.4296], ["S", "1a", 0.2042, 0.1674, 0.9237], ["S", "1a", 0.2822, 0.8141, 0.0621], ["S", "1a", 0.2926, 0.3109, 0.5481], ["S", "1a", 0.3382, 0.9785, 0.2205], ["S", "1a", 0.3565, 0.4587, 0.7026], ["S", "1a", 0.3899, 0.8031, 0.5455], ["S", "1a", 0.3973, 0.3048, 0.0343], ["S", "1a", 0.4486, 0.4606, 0.1963], ["S", "1a", 0.4476, 0.9648, 0.6981], ["S", "1a", 0.5296, 0.5975, 0.8468], ["S", "1a", 0.5425, 0.0845, 0.3325], ["S", "1a", 0.6064, 0.6831, 0.1798], ["S", "1a", 0.6449, 0.146, 0.7083], ["S", "1a", 0.7105, 0.5078, 0.5121], ["S", "1a", 0.7209, -0.002, 1.0024], ["S", "1a", 0.7634, 0.7781, 0.5156], ["S", "1a", 0.7659, 0.2756, 0.0097], ["S", "1a", 0.7716, 0.3006, 0.306], ["S", "1a", 0.7803, 0.805, 0.8102], ["S", "1a", 0.9603, 0.1693, 0.7311], ["S", "1a", 0.9638, 0.716, 0.214], ["S", "1a", 0.9738, 0.49, 0.7338], ["S", "1a", 0.9758, 0.0072, 0.2493]], "relaxed_in": "r²SCAN", "starting_structure": "a calculated one from the Materials Project"}, "values": {"sites": {"Y1": {"Vzz_1e21_V_per_m2": -5.5, "asymmetry": 0.47}, "Y2": {"Vzz_1e21_V_per_m2": -5.49, "asymmetry": 0.45}, "Y3": {"Vzz_1e21_V_per_m2": -5.13, "asymmetry": 0.67}, "Y4": {"Vzz_1e21_V_per_m2": -5.07, "asymmetry": 0.66}, "Y5": {"Vzz_1e21_V_per_m2": 6.24, "asymmetry": 0.81}, "Y6": {"Vzz_1e21_V_per_m2": -5.04, "asymmetry": 0.74}, "Y7": {"Vzz_1e21_V_per_m2": -6.64, "asymmetry": 0.38}, "Y8": {"Vzz_1e21_V_per_m2": -5.34, "asymmetry": 0.69}, "Y9": {"Vzz_1e21_V_per_m2": -6.01, "asymmetry": 0.49}, "Y10": {"Vzz_1e21_V_per_m2": 6.17, "asymmetry": 0.71}, "Y11": {"Vzz_1e21_V_per_m2": -5.3, "asymmetry": 0.75}, "Y12": {"Vzz_1e21_V_per_m2": 6.13, "asymmetry": 0.81}, "Si1": {"Vzz_1e21_V_per_m2": -0.86, "asymmetry": 0.62}, "Si2": {"Vzz_1e21_V_per_m2": -1.12, "asymmetry": 0.32}, "Si3": {"Vzz_1e21_V_per_m2": -0.58, "asymmetry": 0.52}, "Si4": {"Vzz_1e21_V_per_m2": -0.78, "asymmetry": 0.36}, "Si5": {"Vzz_1e21_V_per_m2": 0.48, "asymmetry": 0.53}, "S1": {"Vzz_1e21_V_per_m2": 8.48, "asymmetry": 0.21, "Vzz_axis": "towards a neighbouring Si", "isotope": "33S", "quadrupole_coupling_size_MHz": 14.2, "highest_NQR_line_MHz": 7.17}, "S2": {"Vzz_1e21_V_per_m2": -3.35, "asymmetry": 0.79, "Vzz_axis": "at 68° to its shortest bond (to Y)", "isotope": "33S", "quadrupole_coupling_size_MHz": 5.63, "highest_NQR_line_MHz": 3.09}, "S3": {"Vzz_1e21_V_per_m2": 8.74, "asymmetry": 0.46, "Vzz_axis": "towards a neighbouring Si", "isotope": "33S", "quadrupole_coupling_size_MHz": 14.7, "highest_NQR_line_MHz": 7.59}, "S4": {"Vzz_1e21_V_per_m2": -4.41, "asymmetry": 0.81, "Vzz_axis": "at 69° to its shortest bond (to Y)", "isotope": "33S", "quadrupole_coupling_size_MHz": 7.4, "highest_NQR_line_MHz": 4.09}, "S5": {"Vzz_1e21_V_per_m2": 9.89, "asymmetry": 0.06, "Vzz_axis": "towards a neighbouring Si", "isotope": "33S", "quadrupole_coupling_size_MHz": 16.6, "highest_NQR_line_MHz": 8.3}, "S6": {"Vzz_1e21_V_per_m2": 9.93, "asymmetry": 0.07, "Vzz_axis": "towards a neighbouring Si", "isotope": "33S", "quadrupole_coupling_size_MHz": 16.7, "highest_NQR_line_MHz": 8.34}, "S7": {"Vzz_1e21_V_per_m2": 10.6, "asymmetry": 0.11, "Vzz_axis": "towards a neighbouring Si", "isotope": "33S", "quadrupole_coupling_size_MHz": 17.8, "highest_NQR_line_MHz": 8.92}, "S8": {"Vzz_1e21_V_per_m2": 8.98, "asymmetry": 0.25, "Vzz_axis": "towards a neighbouring Si", "isotope": "33S", "quadrupole_coupling_size_MHz": 15.1, "highest_NQR_line_MHz": 7.61}, "S9": {"Vzz_1e21_V_per_m2": 9.55, "asymmetry": 0.21, "Vzz_axis": "towards a neighbouring Si", "isotope": "33S", "quadrupole_coupling_size_MHz": 16.0, "highest_NQR_line_MHz": 8.07}, "S10": {"Vzz_1e21_V_per_m2": 9.93, "asymmetry": 0.25, "Vzz_axis": "towards a neighbouring Si", "isotope": "33S", "quadrupole_coupling_size_MHz": 16.7, "highest_NQR_line_MHz": 8.42}, "S11": {"Vzz_1e21_V_per_m2": 9.55, "asymmetry": 0.09, "Vzz_axis": "towards a neighbouring Si", "isotope": "33S", "quadrupole_coupling_size_MHz": 16.0, "highest_NQR_line_MHz": 8.02}, "S12": {"Vzz_1e21_V_per_m2": 9.7, "asymmetry": 0.19, "Vzz_axis": "towards a neighbouring Si", "isotope": "33S", "quadrupole_coupling_size_MHz": 16.3, "highest_NQR_line_MHz": 8.19}, "S13": {"Vzz_1e21_V_per_m2": 10.2, "asymmetry": 0.21, "Vzz_axis": "towards a neighbouring Si", "isotope": "33S", "quadrupole_coupling_size_MHz": 17.1, "highest_NQR_line_MHz": 8.6}, "S14": {"Vzz_1e21_V_per_m2": 8.94, "asymmetry": 0.13, "Vzz_axis": "towards a neighbouring Si", "isotope": "33S", "quadrupole_coupling_size_MHz": 15.0, "highest_NQR_line_MHz": 7.53}, "S15": {"Vzz_1e21_V_per_m2": 9.13, "asymmetry": 0.14, "Vzz_axis": "towards a neighbouring Si", "isotope": "33S", "quadrupole_coupling_size_MHz": 15.3, "highest_NQR_line_MHz": 7.69}, "S16": {"Vzz_1e21_V_per_m2": 9.66, "asymmetry": 0.13, "Vzz_axis": "towards a neighbouring Si", "isotope": "33S", "quadrupole_coupling_size_MHz": 16.2, "highest_NQR_line_MHz": 8.13}, "S17": {"Vzz_1e21_V_per_m2": -3.41, "asymmetry": 0.78, "Vzz_axis": "at 67° to its shortest bond (to Y)", "isotope": "33S", "quadrupole_coupling_size_MHz": 5.73, "highest_NQR_line_MHz": 3.14}, "S18": {"Vzz_1e21_V_per_m2": 8.62, "asymmetry": 0.23, "Vzz_axis": "towards a neighbouring Si", "isotope": "33S", "quadrupole_coupling_size_MHz": 14.5, "highest_NQR_line_MHz": 7.29}, "S19": {"Vzz_1e21_V_per_m2": -4.24, "asymmetry": 0.75, "Vzz_axis": "at 70° to its shortest bond (to Y)", "isotope": "33S", "quadrupole_coupling_size_MHz": 7.12, "highest_NQR_line_MHz": 3.88}, "S20": {"Vzz_1e21_V_per_m2": 8.99, "asymmetry": 0.35, "Vzz_axis": "towards a neighbouring Si", "isotope": "33S", "quadrupole_coupling_size_MHz": 15.1, "highest_NQR_line_MHz": 7.69}, "S21": {"Vzz_1e21_V_per_m2": 9.78, "asymmetry": 0.16, "Vzz_axis": "towards a neighbouring Si", "isotope": "33S", "quadrupole_coupling_size_MHz": 16.4, "highest_NQR_line_MHz": 8.24}, "S22": {"Vzz_1e21_V_per_m2": 9.41, "asymmetry": 0.1, "Vzz_axis": "towards a neighbouring Si", "isotope": "33S", "quadrupole_coupling_size_MHz": 15.8, "highest_NQR_line_MHz": 7.91}, "S23": {"Vzz_1e21_V_per_m2": -4.38, "asymmetry": 0.86, "Vzz_axis": "at 68° to its shortest bond (to Y)", "isotope": "33S", "quadrupole_coupling_size_MHz": 7.36, "highest_NQR_line_MHz": 4.11}, "S24": {"Vzz_1e21_V_per_m2": 8.39, "asymmetry": 0.43, "Vzz_axis": "towards a neighbouring Si", "isotope": "33S", "quadrupole_coupling_size_MHz": 14.1, "highest_NQR_line_MHz": 7.25}, "S25": {"Vzz_1e21_V_per_m2": 8.45, "asymmetry": 0.2, "Vzz_axis": "towards a neighbouring Si", "isotope": "33S", "quadrupole_coupling_size_MHz": 14.2, "highest_NQR_line_MHz": 7.14}, "S26": {"Vzz_1e21_V_per_m2": -3.3, "asymmetry": 0.91, "Vzz_axis": "at 73° to its shortest bond (to Y)", "isotope": "33S", "quadrupole_coupling_size_MHz": 5.53, "highest_NQR_line_MHz": 3.12}, "S27": {"Vzz_1e21_V_per_m2": 9.88, "asymmetry": 0.3, "Vzz_axis": "towards a neighbouring Si", "isotope": "33S", "quadrupole_coupling_size_MHz": 16.6, "highest_NQR_line_MHz": 8.41}, "S28": {"Vzz_1e21_V_per_m2": 9.45, "asymmetry": 0.24, "Vzz_axis": "towards a neighbouring Si", "isotope": "33S", "quadrupole_coupling_size_MHz": 15.9, "highest_NQR_line_MHz": 8.0}}}, "ground_state": {"method": "r²SCAN", "program": "dft", "energy_above_hull_meV_per_atom": 14, "magnetic_order": "none"}, "notes_on_the_results": {"notes": ["By Löwdin's projections, S10's p orbital along the axis of Vzz holds 1.38 electrons, and the two across it 1.67 each on average; S13's p orbital along the axis of Vzz holds 1.37 electrons, and the two across it 1.67 each on average; S7's p orbital along the axis of Vzz holds 1.37 electrons, and the two across it 1.66 each on average. These counts move charge from anions to cations, so they compare only between sites with like neighbours, and to about 0.03 electron. In our tests such counts followed large changes of a gradient, but not always those of about 10%.", "Where the asymmetry is near 1, Vzz's sign and axis say little."]}, "run_times": {"this_property": ["r²SCAN single point with electric field gradients (45 atoms, 48 k-points): 36 s on 16 vCPUs (AMD EPYC).", "r²SCAN single point (45 atoms, 48 k-points): 76 s on 16 vCPUs (AMD EPYC).", "Together these used 30 vCPU-minutes."]}}